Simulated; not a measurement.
{"formula": "TaI4", "space_group": "C2/m", "property": "electric field gradients and quadrupole couplings", "method": {"name": "r²SCAN+rVV10", "program": "dft", "known_error": "In our tests on 74 crystals, 83 quadrupole couplings of various elements lay typically 10% from the measured ones, and within 25% four times in five, though small ones can be far off."}, "notes": ["The gradients are for atoms at rest. Vzz is the tensor's principal value of largest size. A coupling is the size of eQVzz/h, for the isotope's tabulated quadrupole moment Q (Stone, IAEA, INDC(NDS)-0833, 2021). A site's number counts its element's sites in the structure's order.", "Spin–orbit coupling is left out, which can move the gradients at and beside Ta and I. In our tests it moved some heavy elements' by next to nothing, and Bi's in Bi₂Se₃ by over half.", "The remaining notes are on the crystal's structure and ground state.", "With spin–orbit coupling a gap in r²SCAN+rVV10 is usually too narrow, so it needn't be nearer the real one than the gap without."], "caution": "The crystal's structure or ground state is in some doubt; see the notes after the results.", "structure": {"cell": {"a": 13.346, "b": 7.683, "c": 9.414, "beta": 131.55}, "sites": [["Ta", "4g", 0, 0.2107, 0], ["I", "4i", 0.2202, 0, 0.1762], ["I", "4i", 0.3125, 0, 0.8488], ["I", "8j", 0.0357, 0.2439, 0.3169]], "relaxed_in": "r²SCAN+rVV10", "starting_structure": "a guess, made by putting other elements into another crystal's structure, and relaxing or resizing it with learned potentials"}, "values": {"sites": {"Ta": {"Vzz_1e21_V_per_m2": -2.85, "asymmetry": 0.51, "isotope": "181Ta", "quadrupole_coupling_size_MHz": 218, "highest_NQR_line_MHz": 45.5}, "I1": {"Vzz_1e21_V_per_m2": -26.9, "asymmetry": 0.01, "Vzz_axis": "at 90° to its shortest bond (to Ta)", "isotope": "127I", "quadrupole_coupling_size_MHz": 448, "highest_NQR_line_MHz": 134}, "I2": {"Vzz_1e21_V_per_m2": -39.2, "asymmetry": 0.57, "Vzz_axis": "at 89° to its shortest bond (to Ta)", "isotope": "127I", "quadrupole_coupling_size_MHz": 652, "highest_NQR_line_MHz": 185}, "I3": {"Vzz_1e21_V_per_m2": 24.3, "asymmetry": 0.29, "Vzz_axis": "towards a neighbouring Ta", "isotope": "127I", "quadrupole_coupling_size_MHz": 404, "highest_NQR_line_MHz": 119}}}, "ground_state": {"method": "r²SCAN+rVV10", "program": "dft", "energy_above_hull_meV_per_atom": 9, "magnetic_order": "none"}, "notes_on_the_results": {"notes": ["By Löwdin's projections, I1's p orbital along the axis of Vzz holds 1.77 electrons, and the two across it 1.60 each on average; I2's p orbital along the axis of Vzz holds 1.88 electrons, and the two across it 1.66 each on average; I3's p orbital along the axis of Vzz holds 1.63 electrons, and the two across it 1.80 each on average. These counts move charge from anions to cations, so they compare only between sites with like neighbours, and to about 0.03 electron. In our tests such counts followed large changes of a gradient, but not always those of about 10%.", "The remaining notes are on the crystal's structure and ground state.", "At its size, the gap in r²SCAN+rVV10 is typically 20 to 40% too narrow, by our tests, and can be under half the real one."]}, "run_times": {"this_property": ["r²SCAN+rVV10 single point with electric field gradients (10 atoms, 108 k-points): 13 s on 16 vCPUs (Intel Xeon).", "r²SCAN+rVV10 single point (10 atoms, 108 k-points): 22 s on 16 vCPUs (Intel Xeon).", "Together these used 9.3 vCPU-minutes."]}}